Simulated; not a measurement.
{"formula": "Sb3Te", "space_group": "Cmcm", "property": "Bader charges", "method": {"name": "r²SCAN+rVV10, with Bader's analysis of the density", "program": "our DFT code", "known_error": "In our tests on over 100 crystals, our DFT code's and VASP's mean charges of an element differed by 0.01 e in the median, and by about 0.3 e at most, in perchlorates, where our DFT code's match a calculation with all the electrons."}, "notes": ["Sites are numbered by element in the order of the structure's list, and are given only where an element's atoms differ by 0.05 e or more.", "A Bader charge is not an oxidation state: in a salt it's usually smaller, and in an alloy it also counts how the atoms share the space.", "Our own script averages the atoms' charges, and gives any maximum of the density on a bond between two like atoms of a non-metal or metalloid to those atoms.", "Electrons between the atoms, as in an electride, count as an atom's unless the density has a maximum there.", "The values leave out spin–orbit coupling."], "values": {"mean_charges_e": {"Sb": 0.06, "Te": -0.19}, "charges_of_unlike_sites_e": {"Sb1": -0.01, "Sb2": 0.1}, "mean_basin_volumes_Å3": {"Sb": 30.2, "Te": 31.9}}, "structure": {"cell": {"a": 8.911, "b": 8.964, "c": 6.134}, "sites": [["Sb", "4c", 0, 0.0183, 0.25], ["Sb", "8g", 0.2395, 0.24, 0.25], ["Te", "4c", 0, 0.4983, 0.25]], "relaxed_in": "r²SCAN+rVV10", "starting_structure": "a calculated one from the Alexandria database"}, "ground_state": {"method": "r²SCAN+rVV10", "program": "our DFT code", "energy_above_hull_meV_per_atom": 93, "magnetic_order": "none"}, "run_times": {"this_property": ["Our DFT code, r²SCAN+rVV10 single point with Bader charges (8 atoms, 360 k-points): 12 s on 16 vCPUs (AMD EPYC)."]}}